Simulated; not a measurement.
{"formula": "NbRhZn2", "space_group": "F-43m", "property": "plasma frequency and Fermi velocity", "method": {"name": "r²SCAN", "program": "The DFT code and BoltzTraP2 26.3.1", "known_error": "In our tests on 28 metals, its plasma frequencies missed the measured ones by 13% in the median and were mostly too high, most of all in the magnets Fe and FeSn, at 1.7 and 2.6 times the measured."}, "notes": ["BoltzTraP2 interpolated the bands from 286 irreducible k-points. The sums over the Fermi surface are at 300 K, without spin–orbit coupling. The plasma frequency is Drude's, unscreened. All electrons are taken to have one mean free path λ, which isn't calculated. Correlations that make electrons heavier are left out."], "caution": "Some of these results are doubtful; see the notes after them.", "structure": {"cell": {"a": 6.167}, "sites": [["Nb", "4a", 0, 0, 0], ["Rh", "4c", 0.25, 0.25, 0.25], ["Zn", "4b", 0.5, 0.5, 0.5], ["Zn", "4d", 0.75, 0.75, 0.75]], "relaxed_in": "r²SCAN", "starting_structure": "a calculated one from the Open Quantum Materials Database"}, "values": {"plasma_frequency_eV": 0.5, "rms_fermi_velocity_1e5_m_per_s": 1.66, "resistivity_times_mean_free_path_1e-16_ohm_m2": 358}, "ground_state": {"method": "r²SCAN", "program": "dft", "energy_above_hull_meV_per_atom": 85, "magnetic_order": "none"}, "notes_on_the_results": {"notes": ["On their own k-mesh, these sums have 0.051 states per eV and atom at the Fermi level.", "In this method it has few carriers, whose number rests on a slight overlap of the bands, so these figures are only rough.", "The remaining notes are on the crystal's structure and ground state.", "The ground state's bands, in r²SCAN, touch or overlap only slightly, and that functional can close a real gap."]}, "run_times": {"this_property": ["r²SCAN single point with band energies, 5 runs (4 atoms, 9×9×9 k-mesh): from 11 s (bands at 56 k-points) to 17 s (bands at 320 k-points) on 4 vCPUs (Intel Xeon), summing to 69 s.", "BoltzTraP2, band interpolation and Boltzmann transport, 3 runs (4 atoms, 3 bands): from 3 s (56 irreducible k-points) to 5 s (286 irreducible k-points) on 4 vCPUs (AMD EPYC), summing to 11 s.", "Together these used 5.3 vCPU-minutes."]}}